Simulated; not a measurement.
{"formula": "ZnBr2", "space_group": "I4_1/acd", "property": "relaxed structure and ground state", "method": {"name": "vdW-DF-cx", "program": "VASP 6.6.1", "in_general": "The crystal is relaxed with density functional theory in VASP, a plane-wave PAW code, using vdW-DF-cx, a nonlocal van der Waals functional, with spin. DFT starts from a learned potential's guess (PET-MAD or PET-OMat) where that lies near the starting structure, and from the starting structure too where the guess goes far. A few collinear magnetic orders are tried wherever a moment survives, and the relaxation keeps the starting symmetry unless such an order lowers it. All this is at 0 K, for perfectly ordered crystals, without zero-point energy, spin–orbit coupling or a Hubbard U. VASP gives the energies, forces and stresses, and our own optimiser moves the atoms and the cell, with the stress corrected for the finite cutoff."}, "structure": {"origin_choice": 2, "cell": {"a": 11.296, "c": 21.791}, "sites": [["Zn", "32g", 0.1143, 0.1245, 0.3127], ["Br", "16d", 0, 0.25, 0.005], ["Br", "16e", 0.2412, 0, 0.25], ["Br", "32g", 0.0095, -0.0006, 0.8756]], "relaxed_in": "vdW-DF-cx", "starting_structure": "a measured one from the Crystallography Open Database", "before_relaxation": {"space_group": "I4_1/acd", "origin_choice": 2, "cell": {"a": 11.389, "c": 21.773}, "sites": [["Zn", "32g", 0.1112, 0.1243, 0.3123], ["Br", "16d", 0, 0.25, 0.0043], ["Br", "16e", 0.2366, 0, 0.25], ["Br", "32g", 0.0135, 0.0028, 0.8754]]}}, "values": {"volume_Å3_per_atom": 28.96, "density_g_per_cm3": 4.3, "formation_energy_eV_per_atom": -0.853, "band_gap_eV": 3.11, "least_direct_gap_eV": 3.11, "magnetic_order": "none"}, "measured": ["Measured at an unlisted temperature: a = 11.389 Å and c = 21.773 Å (Zeitschrift für Kristallographie 166, 189, 1984; COD 8104393). The relaxed volume is 1.6% smaller. In the measured cell, the relaxed fractional coordinates put every atom within 0.06 Å of its measured place."], "notes_on_the_results": {"notes": ["Relaxed ZnBr₂: space group I4_1/acd, 48 atoms in the primitive cell, 28.96 Å³ per atom, 4.30 g/cm³", "Neighbours: Zn has 4 Br (2 at 2.42 and 2 at 2.43 Å) [ZnBr₄ tetrahedron, angles 104 to 112°]. Br1 has 2 Zn at 2.42 Å (105° apart). Br2 has 2 Zn at 2.43 Å (108° apart). Br3 has 2 Zn at 2.42 and 2.43 Å (105° apart). The shortest Zn–Zn distance is 3.84 Å.", "DFT ends in this structure both from the starting structure and from a learned potential's guess.", "Formation energy: −0.853 eV per atom, from hcp Zn (space group P6_3/mmc) and solid Br₂ (space group Cmce).", "Magnetism: no moments survive from a start with parallel spins.", "Band gap (vdW-DF-cx): 3.11 eV, direct, at Γ."]}, "run_times": {"this_calculation": ["The learned potential PET-MAD, first guess at the structure, which DFT may not use (48 atoms): 23 s on 4 vCPUs (AMD EPYC).", "VASP, vdW-DF-cx single point, 3 runs (48 atoms): from 5.7 min (9 k-points, spin-polarised, light settings) to 7.4 min (16 k-points) on 32 vCPUs, summing to 19 min.", "The learned potential PET-OMat, finite-difference Hessian to precondition DFT's relaxation, 2 runs (48 atoms): 10 to 13 s each on 4 vCPUs (AMD EPYC).", "VASP, vdW-DF-cx relaxation, 2 runs (48 atoms): 13 min (4 k-points, 3 steps) and 24 min (9 k-points, 6 steps) on 32 vCPUs (Intel Xeon).", "VASP, vdW-DF-cx single point with band energies (48 atoms, 2×2×2 k-mesh, bands at 23 k-points): 19 min on 32 vCPUs (AMD EPYC).", "Together these used 40 vCPU-hours."]}}